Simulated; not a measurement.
{"formula": "Pd2PtBi4", "space_group": "R-3m", "property": "electric field gradients and quadrupole couplings", "method": {"name": "r²SCAN", "program": "our DFT code", "known_error": "These runs use's own PAW data, which differ from the ground state's."}, "notes": ["Spin–orbit coupling is left out, which can move the gradients at and beside Pt and Bi. In our tests it moved some heavy elements' by next to nothing, and Bi's in Bi₂Se₃ by over half.", "We haven't compared a gradient at Pt with measurement, so the known error doesn't cover it."], "caution": "Some of these results are doubtful; see the notes after them.", "structure": {"cell": {"a": 4.537, "c": 28.612}, "sites": [["Pd", "6c", 0, 0, 0.0973], ["Pt", "3a", 0, 0, 0], ["Bi", "6c", 0, 0, 0.2014], ["Bi", "6c", 0, 0, 0.3768]], "relaxed_in": "r²SCAN", "starting_structure": "a calculated one from the Alexandria database"}, "values": {"sites": {"Pd": {"Vzz_1e21_V_per_m2": -3.69, "asymmetry": 0.0, "isotope": "105Pd", "quadrupole_coupling_size_MHz": 58.9, "highest_NQR_line_MHz": 17.7}, "Pt": {"Vzz_1e21_V_per_m2": -8.12, "asymmetry": 0.0}, "Bi1": {"Vzz_1e21_V_per_m2": 13.6, "asymmetry": 0.0, "Vzz_axis": "along c (towards a neighbouring Pd)", "isotope": "209Bi", "quadrupole_coupling_size_MHz": 139, "highest_NQR_line_MHz": 23.2}, "Bi2": {"Vzz_1e21_V_per_m2": 11.8, "asymmetry": 0.0, "Vzz_axis": "along c", "isotope": "209Bi", "quadrupole_coupling_size_MHz": 120, "highest_NQR_line_MHz": 20.0}}}, "ground_state": {"method": "r²SCAN", "program": "our DFT code", "energy_above_hull_meV_per_atom": 66, "magnetic_order": "none"}, "notes_on_the_results": {"notes": ["The gradients are for atoms at rest. Vzz is the tensor's principal value of largest size. A coupling is the size of eQVzz/h, for the isotope's tabulated quadrupole moment Q (Stone, IAEA, INDC(NDS)-0833, 2021, and for Bi arXiv:2503.19488). A site's number counts its element's sites in the structure's order.", "At Bi2, a coarser mesh of k-points changes the gradient by 5%.", "By Löwdin's projections in our DFT code, Bi1's p orbital along the axis of Vzz holds 0.99 electrons, and the two across it 1.04 each on average; Bi2's p orbital along the axis of Vzz holds 0.99 electrons, and the two across it 1.06 each on average. These counts move charge from anions to cations, so they compare only between sites with like neighbours, and to about 0.03 electron. In our tests an imbalance of under 0.2 electron followed the gradient poorly.", "The gradient at Pd and Pt is what is left of large parts that cancel. In our repeats of gradients over 0.3 × 10²¹ V/m² that passed our other checks, our DFT code's and VASP's sizes differed by over a quarter at 3 of 36 sites of Pd.", "At Pd and Pt, a coarser mesh of k-points may change the gradient by up to a quarter, or by 0.04 × 10²¹ V/m² where it is small."]}, "run_times": {"this_property": ["Our DFT code, r²SCAN single point with electric field gradients (7 atoms, 2,700 k-points): 1.8 min on 4 vCPUs (Intel Xeon).", "Our DFT code, r²SCAN single point with electric field gradients on a coarser k-mesh as a check (7 atoms, 1,323 k-points): 44 s on 4 vCPUs (Intel Xeon).", "Our DFT code, r²SCAN single point (7 atoms, 578 k-points): 23 s on 4 vCPUs (AMD EPYC).", "Together these used 12 vCPU-minutes."]}}